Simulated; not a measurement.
{"formula": "Ba5Ir2O10", "space_group": "C222_1", "property": "phonon spectrum", "method": {"name": "harmonic phonons by finite displacements in r²SCAN", "program": "The DFT code for the forces and phonopy 4.13 for the interpolation, with our own scripts for the force constants and sums (and the DFT code for the ground state's spin–orbit coupling)", "known_error": "In our tests of r²SCAN on magnetic insulators, mostly with a U, the highest optical frequency at Γ, without any longitudinal shift, was typically 1% from the measured one and at worst 35% (17 crystals), and the entropy, which lacks the spins' part, up to 22% too low (4)."}, "notes": ["The force constants are from frozen waves at 6 distinct wavevectors, on a superlattice that is at least 11 Å across.", "The sums over the modes are given whether or not the crystal survives to each temperature, and leave out anharmonicity, thermal expansion and the spins' part.", "An instability between the calculated wavevectors could be missed, as could a weak one to a uniform strain.", "The Debye temperature is that of a Debye spectrum with the same mean frequency, and can lie far from the usual one, which rests on the sound waves.", "Wavevectors q are in the reciprocal axes of the conventional cell. After ≡ comes the shortest equivalent one.", "The values leave out spin–orbit coupling.", "The remaining notes are on the crystal's structure and ground state.", "The magnetic orders were compared without spin–orbit coupling, which is strong on Ir, and can change which is lowest.", "r²SCAN can choose the wrong magnetic order, or give one to a crystal that really has none."], "caution": "Some of these results are doubtful; see the notes after them.", "values": {"has_imaginary_modes": null, "highest_frequency_cm-1": 712, "optical_frequencies_at_gamma_cm-1": [39, 40, 47, 47, 58, 63, 65, 73, 74, 79, 82, 85, 85, 87, 87, 88, 90, 92, 94, 94, 94, 97, 100, 101, 103, 104, 104, 105, 107, 107, 108, 118, 119, 122, 123, 127, 129, 136, 137, 138, 147, 148, 157, 159, 169, 169, 176, 194, 197, 215, 219, 246, 247, 247, 248, 269, 269, 274, 276, 292, 295, 310, 310, 311, 312, 318, 326, 331, 337, 341, 347, 366, 367, 389, 397, 400, 400, 428, 429, 473, 477, 522, 522, 525, 530, 551, 553, 559, 560, 579, 582, 597, 599, 602, 602, 644, 656, 708, 712], "frequencies_at_zone_boundary_cm-1": {"q = (1, 0, 0) ≡ (0, 1, 0)": [15, 41, 48, 51, 53, 64, 65, 67, 69, 69, 70, 70, 71, 74, 81, 82, 82, 82, 87, 89, 91, 94, 96, 96, 97, 101, 104, 105, 111, 115, 116, 117, 120, 122, 123, 124, 127, 127, 128, 130, 145, 148, 149, 152, 156, 162, 179, 180, 191, 192, 208, 219, 224, 234, 252, 261, 261, 262, 281, 282, 288, 292, 298, 303, 304, 305, 311, 314, 324, 330, 332, 337, 346, 348, 350, 355, 373, 403, 425, 437, 438, 440, 462, 465, 539, 541, 550, 550, 552, 554, 561, 567, 592, 592, 602, 602, 610, 614, 624, 644, 644, 656], "q = (0, 0, 1/2)": [21, 21, 21, 21, 43, 43, 61, 61, 62, 62, 67, 67, 81, 81, 84, 84, 85, 85, 89, 89, 94, 94, 95, 95, 100, 100, 102, 102, 105, 105, 105, 105, 108, 108, 120, 120, 123, 123, 127, 127, 132, 132, 144, 144, 153, 153, 164, 164, 174, 174, 196, 196, 217, 217, 247, 247, 248, 248, 269, 269, 275, 275, 293, 293, 310, 310, 312, 312, 322, 322, 334, 334, 344, 344, 367, 367, 394, 394, 400, 400, 429, 429, 475, 475, 522, 522, 528, 528, 552, 552, 560, 560, 580, 580, 598, 598, 602, 602, 651, 651, 710, 710], "q = (1, 0, 1/2) ≡ (0, 1, 1/2)": [31, 31, 51, 51, 55, 55, 64, 64, 68, 68, 71, 71, 74, 74, 82, 82, 83, 83, 87, 87, 93, 93, 96, 96, 99, 99, 104, 104, 113, 113, 118, 118, 119, 119, 122, 122, 128, 128, 130, 130, 146, 146, 152, 152, 159, 159, 180, 180, 190, 190, 210, 210, 233, 233, 254, 254, 262, 262, 281, 281, 290, 290, 300, 300, 306, 306, 312, 312, 329, 329, 335, 335, 342, 342, 354, 354, 387, 387, 435, 435, 438, 438, 463, 463, 540, 540, 550, 550, 552, 552, 564, 564, 592, 592, 604, 604, 611, 611, 631, 631, 653, 653], "q = (1/2, 1/2, 0)": [42, 47, 48, 50, 53, 55, 65, 66, 67, 70, 71, 72, 74, 76, 80, 83, 83, 84, 85, 87, 88, 90, 91, 93, 96, 100, 103, 104, 107, 110, 113, 114, 116, 119, 120, 123, 125, 128, 129, 130, 133, 136, 145, 147, 153, 157, 171, 172, 201, 202, 209, 217, 226, 229, 248, 252, 254, 257, 269, 272, 274, 275, 299, 300, 305, 308, 311, 312, 319, 329, 332, 335, 346, 346, 355, 356, 380, 388, 406, 408, 442, 446, 462, 467, 510, 512, 531, 535, 542, 544, 556, 559, 593, 594, 603, 603, 608, 611, 637, 646, 659, 665], "q = (1/2, 1/2, 1/2)": [46, 46, 49, 49, 53, 53, 65, 65, 68, 68, 72, 72, 76, 76, 81, 81, 82, 82, 86, 86, 87, 87, 94, 94, 99, 99, 103, 103, 110, 110, 112, 112, 117, 117, 120, 120, 127, 127, 130, 130, 135, 135, 147, 147, 155, 155, 171, 171, 201, 201, 213, 213, 228, 228, 250, 250, 255, 255, 272, 272, 273, 273, 300, 300, 307, 307, 312, 312, 320, 320, 339, 339, 344, 344, 356, 356, 384, 384, 406, 406, 445, 445, 464, 464, 511, 511, 533, 533, 543, 543, 558, 558, 594, 594, 603, 603, 609, 609, 641, 641, 662, 662]}, "dispersion_cm-1": {"(ζ, 0, 0)": {"ζ = 0": [0, 0, 0, 39, 40, 47, 47, 58, 63, 65, 73, 74, 79, 82, 85, 85, 87, "…", 602, 644, 657, 708, 712], "ζ = 1/2*": [42, 45, 49, 54, 57, 58, 63, 66, 67, 67, 71, 72, 73, 76, 78, "…", 608, 638, 648, 662, 668], "ζ = 1": [15, 41, 48, 51, 53, 64, 65, 67, 69, 69, 70, 70, 71, 74, 81, "…", 614, 624, 644, 644, 656]}, "(0, ζ, 0)": {"ζ = 0": [0, 0, 0, 39, 40, 47, 47, 58, 63, 65, 73, 74, 79, 82, 85, 85, 87, "…", 602, 644, 657, 708, 712], "ζ = 1/2*": [30, 31, 46, 46, 53, 53, 57, 58, 62, 70, 71, 73, 79, 81, 85, "…", 606, 635, 651, 683, 690], "ζ = 1": [15, 41, 48, 51, 53, 64, 65, 67, 69, 69, 70, 70, 71, 74, 81, "…", 614, 624, 644, 644, 656]}, "(0, 0, ζ)": {"ζ = 0": [0, 0, 0, 39, 40, 47, 47, 58, 63, 65, 73, 74, 79, 82, 85, 85, 87, "…", 602, 644, 657, 708, 712], "ζ = 1/4*": [10, 11, 23, 31, 32, 53, 54, 54, 65, 66, 70, 70, 80, 82, 85, "…", 602, 646, 655, 709, 711], "ζ = 1/2": [21, 21, 21, 21, 43, 43, 61, 61, 62, 62, 67, 67, 81, 81, 84, 84, 85, 85, 89, 89, 94, 94, 95, 95, 100, 100, 102, 102, 105, 105, "…", 580, 580, 598, 598, 602, 602, 651, 651, 710, 710]}}, "density_of_states": {"bin_width_cm-1": 40, "percent_of_modes": [2, 12, 21, 10, 4, 4, 7, 7, 7, 3, 3, 3, 1, 6, 4, 4, 2, 1]}, "mean_frequency_cm-1": 261, "mean_frequency_by_element_cm-1": {"Ba": 96, "Ir": 179, "O": 360}, "debye_temperature_of_the_mean_frequency_K": 501, "widest_gap_cm-1": 33, "branch_groups": [{"branches": 54, "range_cm-1": [0, 236], "kinetic_energy_percent": {"Ba": 55, "O": 28, "Ir": 16}}, {"branches": 30, "range_cm-1": [246, 477], "kinetic_energy_percent": {"O": 92}}, {"branches": 8, "range_cm-1": [510, 570], "kinetic_energy_percent": {"O": 93}}, {"branches": 6, "range_cm-1": [579, 614], "kinetic_energy_percent": {"O": 95}}, {"branches": 4, "range_cm-1": [624, 712], "kinetic_energy_percent": {"O": 95}}], "zero_point_energy_meV_per_atom": 48.6, "vibrational_free_energy_meV_per_atom": {"50 K": 48, "100 K": 44, "200 K": 28, "298 K": 3, "600 K": -114, "1000 K": -326}, "vibrational_entropy_J_per_K_mol_atoms": {"50 K": 3.8, "100 K": 10.2, "200 K": 20.8, "298 K": 28.6, "600 K": 44.5, "1000 K": 56.9}, "isochoric_heat_capacity_J_per_K_mol_atoms": {"50 K": 6.6, "100 K": 12.2, "200 K": 18.2, "298 K": 21.1, "600 K": 23.8, "1000 K": 24.5}, "isochoric_specific_heat_at_298_K_J_per_g_K": 0.291, "mean_on_site_force_constant_N_per_m": {"Ba": 89, "Ir": 635, "O": 150}, "rms_displacement_along_one_axis_at_298_K_Å": null, "rms_displacement_along_one_axis_at_0_K_Å": null, "rms_displacement_by_axis_at_298_K_Å": null}, "structure": {"cell": {"a": 6.002, "b": 10.365, "c": 17.827}, "sites": [["Ba", "4b", 0, 0.1655, 0.25], ["Ba", "8c", 0.0071, 0.4991, 0.3674], ["Ba", "8c", 0.0231, 0.1629, 0.0155], ["Ir", "8c", 0.0072, 0.1673, 0.6782], ["O", "4a", 0.3689, 0, 0], ["O", "4b", 0, 0.6789, 0.25], ["O", "8c", 0.0203, 0.0118, 0.6192], ["O", "8c", 0.2165, 0.2431, 0.8838], ["O", "8c", 0.2345, 0.0959, 0.7508], ["O", "8c", 0.2416, 0.2392, 0.616]], "relaxed_in": "r²SCAN", "starting_structure": "a guess, made by putting other elements into another crystal's structure, and relaxing or resizing it with learned potentials"}, "ground_state": {"method": "r²SCAN", "program": "The DFT code, and the DFT code for spin–orbit coupling, in r²SCAN's locally collinear form", "energy_above_hull_meV_per_atom": 0, "magnetic_order": "antiferromagnetic"}, "notes_on_the_results": {"notes": ["With so small a gap the electrons are smeared by 0.15 eV, as a metal's are, which can put some of them across it.", "The band gap in r²SCAN is too small for Born charges, so the LO–TO splitting is left out near Γ, and the top of each band of modes may be too low. So may the highest frequency, and any gap between the bands may be too wide or not be real.", "No mode is imaginary at the wavevectors that were calculated. Between them the interpolation dips to 4i cm⁻¹ in a few modes, which is probably its own error.", "The mode of 15 cm⁻¹ at the zone-boundary point q = (1, 0, 0) ≡ (0, 1, 0) is within the calculation's noise of zero, and so might be imaginary.", "The zone's boundary is listed only where a wave doubles the cell. The softest mode there has 47% of its kinetic energy on Ba, 33% on O and 20% on Ir. O moves furthest.", "The displacements are unsettled and may be far off, and the sums at 50 to 200 K are less sure than the rest, since they rest on the longest waves, which the interpolation makes too soft.", "The forces are those of its calculated antiferromagnetic order at 0 K.", "The dispersion's lines are in the reciprocal axes of the conventional cell, and run from Γ up to the wave that doubles the primitive cell. A point with * is interpolated, which is least sure for the lowest branches, and can make a real mode imaginary. Here the interpolation may well make the lowest modes too soft. Without the LO–TO splitting, its longitudinal modes may be too low at ζ = 0, and any interpolated point is less sure. Only the lowest and the highest modes are listed, and … stands for the rest.", "The remaining notes are on the crystal's structure and ground state.", "The crystal's relaxation began in space group Cmc2_1 with 34 atoms in the primitive cell, and didn't keep that symmetry.", "Without a U, the gap in r²SCAN of a compound with moments on an open d shell can be several times too narrow.", "By the formula's charges, its Ir has four 5d electrons, and in an octahedron spin–orbit coupling usually leaves such an ion with no moment (J = 0). So the real crystal may well have no moments on Ir, and no order of them. In our tests K₂OsBr₆ and Ba₂YIrO₆ kept their moments even with the coupling, though both are really non-magnetic (Warzanowski et al., doi:10.1103/PhysRevB.108.125120, 2023; and Hammerath et al., arXiv:1707.06027, 2017).", "The two runs' gaps are 0.33 eV with the coupling and 0.30 eV without it. The gap with the coupling is given as it stands, so its difference from the ground state's own gap includes the change of PAW data. With the coupling, single spins ended up to 27° from their starting order and axis, so its changes include that.", "With spin–orbit coupling, Ir's spin density can point many ways within each atom, and r²SCAN has no unique form for that. The run with it takes the locally collinear form, which follows the spin's direction at each point. The gap and Ir's spin can depend strongly on that choice, and on the code. The projected form, which is the DFT code's default and takes only the spin along one axis, tends to give narrower gaps, and the multicollinear form wider ones. None is known to be the most accurate."]}, "run_times": {"this_property": ["r²SCAN single point, 82 runs (68 atoms, 48 k-points, spin-polarised): 1.8 to 26 min each on 16 vCPUs (AMD EPYC), summing to 4.5 h.", "r²SCAN single point, 155 runs (136 atoms, 24 k-points, spin-polarised): 2.5 to 5.7 min each on 32 vCPUs, summing to 8.7 h.", "phonopy, phonon spectrum and thermal properties from given force constants (34 atoms): 3 s on 4 vCPUs (Intel Xeon).", "phonopy, phonon density of states from given force constants (34 atoms): 1 s on 4 vCPUs (Intel Xeon).", "phonopy, phonon dispersion from given force constants (34 atoms): 1 s on 4 vCPUs (Intel Xeon).", "Together these used 352 vCPU-hours."]}}